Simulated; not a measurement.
{"film": "amorphous In–Ga–Zn oxide (In:Ga:Zn = 1:1:4)", "defect": "an oxygen vacancy", "series": "Oxygen vacancies in amorphous In–Ga–Zn oxide (In:Ga:Zn = 1:1:4), from site to site", "method": "Plane-wave PAW DFT in our DFT code, at the one k-point (¼, ¼, ¼) and at the film's own fixed lattice. r²SCAN found the structures, with the middle of a smooth cutoff at 330 eV in the searches and then at 540 eV. HSE06, DD-PBE0 and HISS are single points at those structures, at 510 eV. DD-PBE0 has 1/ε∞ = 0.272 of exact exchange, by the film's calculated ε∞, and HISS is a double range-separated hybrid. An even number of electrons was relaxed without spin, and then tested for a lower magnetic state in r²SCAN, but in the hybrids only at saddles with a narrow gap. \"HSE06, relaxed\" is no single point, but has each structure converged again in HSE06. At each charge DFT relaxed starting structures about the site, and for a full shell that stayed there a learned potential proposed more. The lowest form at the site was taken, which needn't be the lowest in the cell. Where hops were searched, it then settled, step by step, into any lower minimum that it reaches with its electrons kept, either over less than 0.2 eV or, if that minimum is no hop away, by a way no higher than its lowest hop. Values are for the settled form unless they say otherwise. A vacancy lies at that O site of the perfect film which is left over when all O are matched to those by the least movement, so it can move while trapped electrons stay on some of the same metals. An ionised one often settles at another site, and its main level then includes that move. Annealing, which wasn't done, would let an ionised one find lower sites and the glass close up further about it, and so raise its levels. A formation energy has the Fermi level at the conduction edge, counts O from ½O₂ and H from ½H₂ at rest, and has Kumagai and Oba's correction for a charge's images. A level (q/q′) is the Fermi level at which those charges tie. Levels are counted from the same method's conduction edge in the perfect cell, with its atoms at rest, so a negative one is in the gap and a positive one in the band. That edge is at Γ, from a 2×2×2 mesh. Electrons that spread over more than a quarter of the atoms are the band's, and give no value. Atoms' shares and charges, lengths and harmonic wavenumbers are r²SCAN's. A free energy adds the ideal gas and three modes for each atom that comes or goes, and no other change in the film's vibrations or edges. To see whether the glass itself had relaxed, each full shell's form was undone, with any missing O put back in the best of up to 25 holes. A form one hop away wasn't, and may include such a gain. It's the end of one of the lowest few hops, and others may end lower. In, Ga and Zn count as bonded to O within 2.65, 2.35 and 2.5 Å, and to H within 2.45, 2.2 and 2.25. A bond to O is broken or made if it passes that by 0.15 Å on both sides. Coordinates are in Å from the O, the vacant site, the H or the middle of two H.", "film's_making": "The film is modelled by 6 cubic, periodic and stoichiometric cells of 156 atoms, with no surface and no hydrogen of their own. A learned potential cooled each from a melt, at 10 K/ps from 1,900 to 700 K, at no pressure. 2 more of this film's cells were dropped for beginning to crystallise. r²SCAN relaxed the cells to zero pressure, though a cube keeps a shear stress of about 1 GPa, and aged them: it put a vacancy (neutral, and +2) or a proton at each O, or a hydride beside each metal atom, relaxed, undid that and relaxed again, and kept any form that was over 0.04 eV lower with no O–O or metal–metal bond. A wider search can still find lower ones. A sputtered or ALD film isn't made so, and its structure may differ.", "known_errors": "At 34 sites r²SCAN's search was repeated with twice the effort and another seed. Of their 60 forms, 49 kept their energy within 0.05 eV. Seven came out lower, by up to 0.4 eV (about 30% of r²SCAN's gap), and four higher, by up to 0.75. Forms in five compositions were relaxed again in cells eight times as large, in r²SCAN at the lower cutoff and with no new search. Some bare vacancies then gave their electrons to the band, and fell by 0.4 to 1.5 eV (30% of r²SCAN's gap or more), so the small cell can hold forms that a film wouldn't. They were all three neutral ones whose filled level lay within 0.3 eV of the conduction edge, three of 13 from there to 0.7, and seven of nine at +1 within 0.6, but none of 13 deeper forms. With electrons kept at the defect, 39 levels moved by 0.05 eV (root mean square; 4% of that gap), and 81 formation energies by 0.06, but 20 others, in which more than five atoms move over 0.5 Å, by 0.18 (15%). At the same structures, 16 r²SCAN levels differed in VASP by 0.04 eV, and 40 formation energies by 0.07 (root mean squares; 3 and 5% of the gap). From each method's conduction edge, 29 levels lay on average 0.57 eV higher in r²SCAN than in the RPA with G₀W₀'s edge, and 0.40 higher in HSE06 (19 and 14% of G₀W₀'s gap). DD-PBE0's and HISS's differed from the RPA's by 2 and 5% of it (root mean squares), though their gaps are 17% wider. Where the ionised vacancy barely stays at its site, how far it settles depends on the search. ", "lab_check": "We found no measured thermodynamic level or formation energy of this defect in an amorphous film, so those and their trends with composition are unchecked. In crystalline ZnO, each method makes the vacancy deep, with no stable +1 charge, as is observed. Its filled level's depth there was 32% (1.0 eV) less than its absorption peak's energy in HSE06, which misses our bar of 0.8 eV, and 9 to 11% less in DD-PBE0 and HISS. With no bar set, 53 neutral vacancies' filled levels in amorphous InGaZnO₄ were compared with the mean optical depths of states in two sorts of transistor, which were put down to vacancies only by comparison with DFT. On average HSE06's were 17 and 31% too shallow, DD-PBE0's 36 and 13% too deep, and HISS's within 15%. HSE06's gap of amorphous InGaZnO₄ is 21% under measured ones, and DD-PBE0's and HISS's are 8 to 9% over.", "cell": {"atoms": "In12 Ga12 Zn48 O84", "side_Å": 12.55, "film's_density_g/cm³": 5.7}, "site": "cell 5, site 79 (Zn3), an O that was chosen at random, apart from its cell's others", "that_O_in_the_perfect_film": {"its_metals_(and_how_many_O_each_has)": "Zn at 1.90 Å (5 O), Zn at 1.90 Å (4 O), Zn at 1.94 Å (4 O)", "Bader_charge_e": -1.27, "electron's_potential_energy_over_the_mean_at_O_eV": 0.69, "atoms_within_3.5_Å_xyz": "O 0.00 0.00 0.00; Zn 0.42 -1.62 -0.89; Zn 1.33 1.34 -0.18; Zn -1.92 0.30 0.06; O 0.58 2.11 1.57; Zn 0.82 0.51 2.72; Zn -1.22 -1.99 1.84; O -0.29 -2.96 0.44; O -0.66 -1.17 -2.74; O -2.77 -1.21 0.95; O -2.56 0.92 -1.64; O 2.44 -2.07 0.41; O 3.22 0.75 0.20; Zn -1.31 2.85 1.30; O -0.12 -1.19 3.24; Ga -1.50 0.45 -3.09"}, "cell's_gap_eV": {"r²SCAN": 1.16, "HSE06": 2.33, "DD-PBE0": 3.24, "HISS": 3.21, "HSE06, relaxed": 2.36}, "calculated_static_permittivity_in_the_correction": 12.2, "charges": [{"charge": "+2", "starting_structures": "24, of which 4 went to another place or bonding", "has_settled_at_another_O_site": {"its_metals_(and_how_many_O_each_has)": "Ga at 1.85 Å (4 O), Zn at 2.01 Å (5 O), Zn at 2.02 Å (4 O), Zn at 2.19 Å (5 O)", "Bader_charge_e": -1.31, "electron's_potential_energy_over_the_mean_at_O_eV": 0.07}, "from_the_chosen_site_Å": 3.05, "film's_change": {"furthest_move": "O by 1.79 Å", "move_over_0.5_Å": "5 O and 4 Zn", "bonds_broken": "1 In–O and 4 Zn–O", "bonds_made": "4 Zn–O"}, "atoms_within_3.5_Å_xyz": "O 0.35 -1.19 -1.05; O 0.96 1.12 0.99; Ga -0.53 1.76 -0.12; Zn 1.85 0.13 -0.68; Zn -1.45 -1.77 -0.07; O -1.71 0.96 -1.44; Zn 1.31 -0.51 2.04; O 2.36 -1.41 0.52; O -2.65 -0.75 0.96; Ga 1.24 -2.66 -0.24; O -1.82 2.11 1.12; In -0.75 -0.92 -2.85; O 0.26 3.12 -0.99; O -0.32 -3.30 0.58; O 2.53 1.56 -1.73", "formation_energy_eV": {"r²SCAN": 3.21, "HSE06": 3.5, "DD-PBE0": 4.32, "HISS": 4.58, "HSE06, relaxed": 3.54}, "of_which_the_images'_correction_in_r²SCAN_eV": 0.53, "a_lower_form_one_hop_away": {"hop": "the vacancy moves", "barrier_in_r²SCAN_eV": 0.47, "formation_energy_eV": {"r²SCAN": 2.71, "HSE06": 2.95, "DD-PBE0": 3.76, "HISS": 3.97, "HSE06, relaxed": 3.0}}, "formation_energy_at_the_chosen_site,_before_it_settles_eV": {"r²SCAN": 3.55, "HSE06": 3.85, "DD-PBE0": 4.67, "HISS": 4.87, "HSE06, relaxed": 3.9}}, {"charge": "+1", "starting_structures": "3, of which 1 gave electrons to the conduction band", "trapped_electrons": {"of_the_highest_filled_level": "Zn with 3 O has 22% (and gains 0.29 e), Zn with 4 O has 16% (and gains 0.22 e)", "closest_of_those_metals": "Zn–Zn at 3.08 Å, against 3.18 in the perfect film"}, "film's_change": {"furthest_move": "Zn by 0.51 Å", "move_over_0.5_Å": "1 Zn"}, "trapped_electrons'_Kohn–Sham_level_eV": {"r²SCAN": -0.36, "HSE06": -0.81, "DD-PBE0": -1.6, "HISS": -1.22, "HSE06, relaxed": -0.91}, "formation_energy_eV": {"r²SCAN": 3.68, "HSE06": 3.77, "DD-PBE0": 4.22, "HISS": 4.54, "HSE06, relaxed": 3.8}, "of_which_the_images'_correction_in_r²SCAN_eV": 0.15}, {"charge": "0", "starting_structures": "35, of which 1 gave electrons to the conduction band", "trapped_electrons": {"of_the_highest_filled_level": "Zn with 3 O has 21% (and gains 0.50 e), Zn with 4 O has 19% (and gains 0.49 e), Zn with 3 O has 7% (and gains 0.15 e)", "closest_of_those_metals": "Zn–Zn at 2.58 Å, against 3.18 in the perfect film"}, "film's_change": {"furthest_move": "Zn by 0.31 Å"}, "atoms_within_3.5_Å_xyz": "Zn 0.46 -1.34 -0.80; Zn 1.25 1.07 -0.29; Zn -2.03 0.31 0.04; O 0.54 1.97 1.47; O -0.25 -2.81 0.40; Zn 0.87 0.52 2.78; Zn -1.21 -1.99 1.89; O -0.66 -1.14 -2.70; O -2.73 -1.21 0.95; O -2.51 0.94 -1.66; O 2.48 -2.10 0.44; O 3.21 0.70 0.19; Zn -1.32 2.83 1.27; O -0.09 -1.19 3.26; O 1.71 2.56 -1.61; Ga -1.48 0.46 -3.13", "trapped_electrons'_Kohn–Sham_level_eV": {"r²SCAN": -0.48, "HSE06": -1.02, "DD-PBE0": -1.82, "HISS": -1.43, "HSE06, relaxed": -1.09}, "formation_energy_eV": {"r²SCAN": 3.63, "HSE06": 3.48, "DD-PBE0": 3.55, "HISS": 3.98, "HSE06, relaxed": 3.47}}], "level_(+2/0)_from_the_conduction_edge_eV": {"r²SCAN": 0.21, "HSE06": -0.01, "DD-PBE0": -0.39, "HISS": -0.3, "HSE06, relaxed": -0.03}, "that_level_with_the_lower_forms_one_hop_away_eV": {"r²SCAN": 0.46, "HSE06": 0.26, "DD-PBE0": -0.11, "HISS": 0.01, "HSE06, relaxed": 0.24}, "stable_charge_at_the_conduction_edge,_before_any_hop": {"r²SCAN": "+2", "HSE06": "0", "DD-PBE0": "0", "HISS": "0", "HSE06, relaxed": "0"}, "those_methods_agree_on_it": false, "levels_with_every_charge_at_the_chosen_site_eV": {"(+2/0)": {"r²SCAN": 0.04, "HSE06": -0.19, "DD-PBE0": -0.56, "HISS": -0.45, "HSE06, relaxed": -0.21}, "(+2/+1)": {"r²SCAN": 0.14, "HSE06": -0.08, "DD-PBE0": -0.45, "HISS": -0.34, "HSE06, relaxed": -0.1}, "(+1/0)": {"r²SCAN": -0.05, "HSE06": -0.29, "DD-PBE0": -0.67, "HISS": -0.56, "HSE06, relaxed": -0.32}}, "correlation_energy_U_there,_the_second_electron's_level_less_the_first's_eV": {"r²SCAN": -0.18, "HSE06": -0.21, "DD-PBE0": -0.22, "HISS": -0.22, "HSE06, relaxed": -0.22}, "repeats": [{"method": "Exact exchange with RPA correlation in our DFT code, on r²SCAN's orbitals, with a screening cutoff of 200 eV and at the same k-point and structures. The program warns of so coarse a mesh, but in one InGaZnO₄ cell a 2×2×2 one moved a level and two barriers by under 0.01 eV (about 1% of a barrier). The gap and the edge are G₀W₀'s, on r²SCAN, with a 2×2×2 mesh and a screening cutoff of 100 eV, and the images' correction is r²SCAN's.", "cell's_gap_eV": 2.8, "level_(+2/0)_from_the_conduction_edge_eV": -0.3}], "notes": ["At charge +1, in r²SCAN, the highest filled level lies over the conduction edge or within 0.6 eV of it, so in a larger cell the band may take its electrons.", "In HSE06, HISS and relaxed HSE06, the other charge is the stable one after that hop."], "note_on_the_runs": "A run of rough relaxations has up to four, with the time of all and the steps of the longest.", "run_times": ["rough r²SCAN relaxations of a search, in our DFT code, 29 runs (155 to 156 atoms): 44 to 607 s each on 8 vCPUs (AMD EPYC, Intel Xeon).", "relaxations with a learned potential, and not DFT, 2 runs (155 atoms): 4 to 5 s each on one shared H100.", "r²SCAN relaxation and single point, in our DFT code, 4 runs (155 atoms): 181 to 380 s each on 8 vCPUs (AMD EPYC).", "single points in HSE06, DD-PBE0, HISS, with the search for lower states, in our DFT code, 5 runs (155 to 156 atoms): 39 to 91 s each on one H200.", "HSE06 relaxation and single point, in our DFT code, 5 runs (155 to 156 atoms): 18 to 48 s each on one H200.", "the molecule O₂ in each method, in our DFT code (2 atoms): 50 s on one H200.", "r²SCAN force constants by finite differences, in our DFT code (156 atoms): 235 s on 8 vCPUs (AMD EPYC).", "single point with r²SCAN, then GW, in our DFT code (156 atoms): 33 s on one H200.", "single point with r²SCAN, then the RPA, in our DFT code, 2 runs (155 atoms): 80 s each on one H200.", "r²SCAN relaxation and single point, in our DFT code (156 atoms): 14 s on one H200.", "single points in r²SCAN, HSE06, DD-PBE0, HISS, with the search for lower states, in our DFT code (156 atoms): 105 s on one H200.", "single points in HSE06, with the search for lower states, in our DFT code (156 atoms): 33 s on one H200."]}